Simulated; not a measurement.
{"about": "The threshold displacement energy is the least kinetic energy that one atom of a crystal has to be given for a defect to be left behind. It decides which ions and electrons damage the crystal in plasma etching, ion implantation and electron microscopy, and it depends strongly on the direction of the kick.", "case": "Al, bonded to 6 F, in AlF3 (α-AlF₃ structure), kicked in one direction (about 3° off [0 0 0 1], 52° from pointing at a bonded neighbour)", "series": ["Displacing Al, bonded to 6 F, in AlF3 (α-AlF₃ structure), as the kick's direction (indexed in hexagonal axes) changes", "Displacing an atom A, bonded to 6 X, in crystals AX3 of the α-AlF₃ structure, with the kick's direction fixed (about 3° off [0 0 0 1], 52° from pointing at a bonded neighbour), as the crystal changes"], "method": "Born–Oppenheimer molecular dynamics in r²SCAN, in VASP (plane waves to 450 eV, the PAW files Al_GW, F_GW_new, the Γ point alone, no spin, and Gaussian smearing of 0.1 eV), in a cell of 176 atoms at the lattice constants of r²SCAN. One atom of the relaxed crystal is given the kick, and our own velocity Verlet integrator moves the atoms on VASP's forces. Friction on the half of the atoms that lie farthest from the kick stands in for the rest of the crystal. A trajectory ends once every atom is back on a site of its own element, though not necessarily its first one, or once the damage has stopped changing. What is left is then relaxed, and counts as damage if an atom is still out of place and the cell lies over 0.5 eV above the perfect one. The kick is raised in strides of 20%, or more while no atom gets far, and the first stride that leaves damage is halved. Where an atom first went over 1.8 bonds and came back, at under two thirds of the threshold, the kicks 9.5% on either side are tried too.", "limits": "The nuclei are classical and start at rest, with no thermal or zero-point motion, which would blur the threshold. The electrons stay in their lowest state without spin, so excited states and doping play no part. The cell as a whole is neutral, though a vacancy and an interstitial in it can take opposite charges. Damage counts as lasting if it's still there at the end, however small the barrier to its healing, so much of it may not survive at room temperature. A stronger kick doesn't always leave more damage, and a narrow window of damage can be missed between the kicks that were tried, or below them.", "tests_of_the_method": "The cell's size, the friction and the rules for ending a trajectory were tested without DFT, on 180 thresholds in eight classical models of Si, diamond, SiC, GaN, CdTe, quartz and MgO, against longer runs in cells of about 4,000 atoms with no friction, and with the damage relaxed in both. Of the thresholds for any damage, 60% were the same and 86% within 20%, but 8% differed by over a factor of 1.5, and those for a vacancy and an interstitial did about as well. In the same models a search in steps of 9.5% found a lower window of damage in a tenth of the cases, a median 30% lower. The PAW files' errors at short range are from two free atoms' energy in r²SCAN, in VASP at 400 eV, less that with all electrons, in PySCF. Of 24 relaxed vacancy–interstitial pairs that were drawn at random (in Al2O3, AlN, GaAs, Ge, MgO, Si3N4, SiC, SiGe, SiO2), and run for 0.5 ps at about 250 K, 24 lasted. ", "lab_check": "In crystals of this sort these thresholds haven't been checked against measurements. In oxides, the same method's least thresholds for O came out 60% and 72% under two measured ones.", "crystal_in_r²SCAN": {"name": "AlF3 (α-AlF₃ structure)", "axes_in_which_directions_are_indexed_Å": {"a": [4.844, 0.0, 0.0], "b": [-2.422, 4.195, 0.0], "c": [0.0, 0.0, 12.475]}, "volume_per_atom_Å³": 10.56, "masses_Da": {"Al": 26.98, "F": 19.0}, "shortest_distance_between_the_supercell's_images_Å": 12.9, "the_struck_atom's_bonds_Å": {"F": [1.8, 1.8, 1.8, 1.8, 1.8, 1.8]}, "the_struck_atom's_Bader_charge": 2.58, "mean_Bader_charges": {"Al": 2.58, "F": -0.86}}, "direction": {"name": "about 3° off [0 0 0 1], 52° from pointing at a bonded neighbour", "unit_vector": [-0.05, 0.016, 0.999], "atoms_near_its_line": [{"element": "F", "ahead_Å": 0.97, "aside_Å": 1.51}, {"element": "F", "ahead_Å": 1.04, "aside_Å": 1.47}, {"element": "F", "ahead_Å": 1.11, "aside_Å": 1.42}]}, "threshold_displacement_energy_in_r²SCAN": {"for_any_lasting_damage": {"eV": 8.69, "between_eV": [8.29, 9.09]}, "for_a_vacancy_and_an_interstitial": {"eV": 8.69, "between_eV": [8.29, 9.09]}, "about": "Each is the middle of the two kicks that it lies between. The second needs an empty site: one that is left over when as many sites as possible are each given an atom of their own, within 0.8 of their shortest bond, or 0.65 for an atom of another element that has a nearer site. In this open network, an atom with up to four neighbours also fills its first site while it keeps half of them, and has no bond to its own element. And a left-over site with up to four neighbours counts as empty only if the changes in all the atoms' coordination numbers, taken without sign and with 2 more for each bond between anions, add up to more than its own number of neighbours. Otherwise the network is taken to have only switched bonds. The second is usually sought up to three times the first, or 153 eV. The first also counts switched bonds and swapped atoms, if they cost over 0.5 eV. Either counts damage among any of the crystal's elements, and not only the struck one."}, "kicks_tried_in_r²SCAN": [{"kick_eV": 8.29, "outcome": "no damage: the crystal healed", "farthest_move_of_the_struck_atom_Å": 1.29, "most_kinetic_energy_of_another_atom_eV": 0.6, "fs": 105, "steps": 37, "drift_in_energy_as_percent_of_the_kick": -0.8}, {"kick_eV": 9.09, "outcome": "damage (empty sites: 1 Al; atoms between sites or sharing one: 1 Al)", "farthest_move_of_the_struck_atom_Å": 1.96, "most_kinetic_energy_of_another_atom_eV": 0.6, "stored_energy_eV": 5.38, "fs": 207, "steps": 59, "drift_in_energy_as_percent_of_the_kick": -0.6}, {"kick_eV": 9.95, "outcome": "damage (empty sites: 1 Al; atoms between sites or sharing one: 1 Al)", "farthest_move_of_the_struck_atom_Å": 2.23, "most_kinetic_energy_of_another_atom_eV": 0.6, "stored_energy_eV": 5.38, "fs": 203, "steps": 59, "drift_in_energy_as_percent_of_the_kick": -0.8}, {"kick_eV": 11.9, "outcome": "damage (empty sites: 1 Al; atoms between sites or sharing one: 1 Al)", "farthest_move_of_the_struck_atom_Å": 2.43, "most_kinetic_energy_of_another_atom_eV": 0.7, "stored_energy_eV": 5.37, "fs": 208, "steps": 63, "drift_in_energy_as_percent_of_the_kick": 1.2}], "course_of_the_weakest_damaging_kick_in_r²SCAN": {"kick_eV": 9.09, "columns": ["fs", "the struck atom's distance from its site, Å", "its kinetic energy, eV", "the cell's potential energy, eV"], "rows": [[4.09, 0.32, 7.84, 1.24], [5.49, 0.42, 6.99, 2.04], [8.33, 0.61, 5.12, 3.6], [11.43, 0.78, 3.46, 4.55], [17.04, 1.02, 1.74, 5.22], [24.65, 1.23, 0.75, 6.42], [35.54, 1.42, 0.22, 6.82], [55.97, 1.58, 0.07, 7.48], [80.49, 1.69, 0.0, 7.57], [121.35, 1.76, 0.1, 6.83], [182.65, 1.96, 0.01, 6.81]], "highest_potential_energy": {"eV": 7.57, "as_percent_of_the_kick": 83, "fs": 80.5, "the_struck_atom's_distance_from_its_site_Å": 1.69}, "most_kinetic_energy_of_another_atom": {"element": "F", "eV": 0.61, "fs": 15.0}, "closest_approaches_Å": {"Al–Al": 2.86, "Al–F": 1.53, "F–F": 2.23}, "error_of_the_PAW_files_for_two_free_atoms_that_close_as_percent_of_the_kick": {"Al–F": 0.5}}, "what_it_leaves_in_r²SCAN": {"kick_eV": 9.09, "the_struck_atom_ends": "between sites, 1.9 Å from its start", "empty_sites": [{"element": "Al", "from_the_struck_atom's_site_Å": 0.0}], "atoms_out_of_place": 1, "those_atoms": [{"atom": "the struck Al (number 0)", "moved_Å": 1.88, "nearest_site": "F", "from_that_site_Å": 1.69, "from_the_nearest_empty_site_or_its_periodic_image_Å": 1.88, "neighbours_Å": [["F", 1.73], ["F", 1.73], ["F", 1.73], ["F", 1.98], ["F", 1.99], ["F", 2.01], ["Al", 2.94], ["Al", 2.94]]}], "atoms_that_took_a_like_atom's_site": 0, "stored_energy_eV": 5.38, "stored_as_percent_of_the_kick": 59}, "energies_by_method": {"about": "Single points in VASP, without spin, on the r²SCAN structures from the kick of 9.09 eV, each less the perfect cell's energy in the same method. They show how far the methods agree on the energies behind the threshold, and aren't thresholds themselves.", "potential_energy_of_its_highest_frame": {"r²SCAN": {"eV": 7.57}, "PBEsol": {"eV": 7.08, "percent_over_r²SCAN": -6.5}, "RPBE": {"eV": 6.63, "percent_over_r²SCAN": -12.4}, "HSE06": {"eV": 7.72, "percent_over_r²SCAN": 1.9}, "with_other_settings": {"r²SCAN on four k-points": {"eV": 7.57, "percent_over_r²SCAN": 0.0}}, "the_methods_agree_on_its_sign": true}, "energy_stored_in_the_relaxed_damage": {"r²SCAN": {"eV": 5.38}, "PBEsol": {"eV": 5.07, "percent_over_r²SCAN": -5.8}, "RPBE": {"eV": 4.81, "percent_over_r²SCAN": -10.6}, "HSE06": {"eV": 5.42, "percent_over_r²SCAN": 0.8}, "with_other_settings": {"r²SCAN on four k-points": {"eV": 5.38, "percent_over_r²SCAN": 0.0}}, "the_methods_agree_on_its_sign": true}, "spin": "In r²SCAN, a start from parallel moments on the atoms around the damage finds no lower state with spin."}, "projectiles_from_r²SCAN's_threshold_for_any_damage": {"about": "The least energy with which each could hand a free atom of this element 8.69 eV, in one head-on collision. These aren't a real ion's thresholds: it loses energy on its way in and pushes on several atoms at once, but in a compound can hand on more by way of another element's atom.", "ions_eV": {"H": 62.6, "He": 19.3, "B": 10.6, "F": 8.96, "Ar": 9.03, "As": 11.2, "Xe": 15.4}, "electron_keV": 97.5}, "structures": {"about": "Lengths are in Å, positions are Cartesian, and atoms are counted from 0.", "primitive_cell": {"symbols": ["Al", "Al", "F", "F", "F", "F", "F", "F"], "cell": [[2.422, 1.3984, 4.1584], [-2.422, 1.3984, 4.1584], [0.0, -2.7967, 4.1584]], "positions": [[0.0, 0.0, 6.2376], [0.0, 0.0, 0.0], [-0.4481, -1.3984, 5.198], [1.435, 0.3111, 5.198], [-0.987, 1.0872, 5.198], [0.4481, 1.3984, 7.2772], [-1.435, -0.3111, 7.2772], [0.987, -1.0872, 7.2772]]}, "struck_atom_of_the_primitive_cell": 0, "supercell_in_primitive_vectors": [[0, 3, -2], [-2, 0, 3], [2, 1, 0]], "struck_atom_of_the_supercell": {"number": 0, "starts_at": [-4.844, -2.797, 10.396]}, "supercell_after_the_kick_of_9.09_eV": {"symbols": ["Al", "Al", "F", "F", "F", "F", "F", "F", "Al", "Al", "F", "F", "F", "F", "F", "F", "Al", "Al", "F", "F", "F", "F", "F", "F", "Al", "Al", "F", "F", "F", "F", "F", "F", "Al", "Al", "F", "F", "F", "F", "F", "F", "Al", "Al", "F", "F", "F", "F", "F", "F", "Al", "Al", "F", "F", "F", "F", "F", "F", "Al", "Al", "F", "F", "F", "F", "F", "F", "Al", "Al", "F", "F", "F", "F", "F", "F", "Al", "Al", "F", "F", "F", "F", "F", "F", "Al", "Al", "F", "F", "F", "F", "F", "F", "Al", "Al", "F", "F", "F", "F", "F", "F", "Al", "Al", "F", "F", "F", "F", "F", "F", "Al", "Al", "F", "F", "F", "F", "F", "F", "Al", "Al", "F", "F", "F", "F", "F", "F", "Al", "Al", "F", "F", "F", "F", "F", "F", "Al", "Al", "F", "F", "F", "F", "F", "F", "Al", "Al", "F", "F", "F", "F", "F", "F", "Al", "Al", "F", "F", "F", "F", "F", "F", "Al", "Al", "F", "F", "F", "F", "F", "F", "Al", "Al", "F", "F", "F", "F", "F", "F", "Al", "Al", "F", "F", "F", "F", "F", "F"], "cell": [[-7.2661, 9.7886, 4.1584], [-4.8441, -11.1869, 4.1584], [2.422, 4.1951, 12.4751]], "positions": [[-4.84, -2.8, 12.28], [-4.85, -2.77, 4.17], [-5.45, -4.33, 9.37], [-3.2, -2.56, 9.39], [-5.84, -1.49, 9.38], [-4.28, -1.34, 11.54], [-6.39, -3.05, 11.55], [-3.85, -4.01, 11.56], [-4.78, -5.6, 14.6], [-4.88, -5.53, 8.37], [-5.25, -6.89, 13.47], [-3.31, -5.29, 13.6], [-5.62, -4.24, 13.42], [-4.37, -4.18, 15.61], [-6.28, -5.85, 15.52], [-3.87, -6.7, 15.63], [-7.31, -1.46, 14.6], [-7.18, -1.4, 8.38], [-7.77, -2.88, 13.58], [-5.7, -1.41, 13.41], [-8.17, -0.39, 13.47], [-6.77, -0.04, 15.53], [-8.72, -1.7, 15.63], [-6.28, -2.53, 15.59], [-9.67, 2.76, 14.51], [-9.7, 2.8, 8.32], [-10.1, 1.34, 13.53], [-8.23, 3.07, 13.5], [-10.65, 3.84, 13.51], [-9.16, 4.13, 15.59], [-11.09, 2.49, 15.59], [-8.68, 1.67, 15.57], [-9.68, 0.0, 18.71], [-9.68, -0.04, 12.47], [-10.14, -1.4, 17.69], [-8.25, 0.3, 17.65], [-10.66, 1.12, 17.67], [-9.24, 1.4, 19.76], [-11.13, -0.31, 19.75], [-8.7, -1.09, 19.74], [-0.02, -0.02, 6.26], [0.01, 0.0, 0.02], [-0.43, -1.41, 5.2], [1.45, 0.29, 5.23], [-0.98, 1.07, 5.2], [0.45, 1.4, 7.28], [-1.44, -0.32, 7.29], [0.99, -1.1, 7.3], [-2.39, 1.42, 10.35], [-2.43, 1.39, 4.17], [-2.83, 0.03, 9.36], [-0.94, 1.77, 9.38], [-3.39, 2.52, 9.33], [-1.95, 2.84, 11.4], [-3.84, 1.19, 11.42], [-1.44, 0.35, 11.44], [-2.44, -1.33, 14.59], [-2.45, -1.47, 8.37], [-3.18, -2.75, 13.42], [-1.08, -1.11, 13.47], [-3.45, -0.23, 13.57], [-1.96, 0.02, 15.6], [-3.88, -1.7, 15.59], [-1.48, -2.51, 15.53], [-2.42, -4.17, 18.75], [-2.31, -4.31, 12.45], [-2.87, -5.58, 17.68], [-1.01, -3.86, 17.67], [-3.41, -3.09, 17.68], [-1.97, -2.79, 19.77], [-3.87, -4.52, 19.75], [-1.43, -5.3, 19.76], [-4.86, 5.59, 10.41], [-4.84, 5.6, 4.15], [-5.28, 4.2, 9.36], [-3.35, 5.87, 9.41], [-5.8, 6.67, 9.33], [-4.4, 6.99, 11.43], [-6.29, 5.29, 11.43], [-3.86, 4.51, 11.45], [-4.84, 2.81, 14.56], [-4.84, 2.8, 8.31], [-5.34, 1.37, 13.54], [-3.41, 3.1, 13.49], [-5.83, 3.87, 13.49], [-4.4, 4.21, 15.58], [-6.28, 2.48, 15.58], [-3.86, 1.72, 15.58], [-4.82, 0.01, 18.74], [-4.79, 0.14, 12.42], [-5.32, -1.38, 17.65], [-3.42, 0.32, 17.64], [-5.83, 1.07, 17.65], [-4.39, 1.4, 19.75], [-6.28, -0.32, 19.74], [-3.86, -1.15, 19.67], [-4.83, -2.8, 22.85], [-4.84, -2.79, 16.68], [-5.31, -4.22, 21.85], [-3.41, -2.59, 21.81], [-5.83, -1.71, 21.84], [-4.4, -1.39, 23.95], [-6.28, -3.09, 23.9], [-3.85, -3.86, 23.94], [-7.28, 6.99, 14.55], [-7.28, 6.99, 8.31], [-7.71, 5.58, 13.53], [-5.79, 7.27, 13.55], [-8.15, 8.12, 13.5], [-6.83, 8.38, 15.62], [-8.7, 6.67, 15.65], [-6.29, 5.9, 15.61], [-7.22, 4.16, 18.76], [-7.28, 4.19, 12.46], [-7.7, 2.8, 17.67], [-5.82, 4.51, 17.68], [-8.23, 5.32, 17.72], [-6.83, 5.59, 19.77], [-8.71, 3.87, 19.74], [-6.27, 3.08, 19.79], [-7.29, 1.4, 22.83], [-7.25, 1.39, 16.63], [-7.74, 0.01, 21.8], [-5.84, 1.7, 21.86], [-8.25, 2.51, 21.83], [-6.83, 2.75, 23.93], [-8.73, 1.08, 23.88], [-6.38, 0.25, 23.91], [-0.01, 2.8, 14.55], [0.02, 2.82, 8.3], [-0.46, 1.39, 13.52], [1.44, 3.11, 13.52], [-0.97, 3.89, 13.48], [0.43, 4.2, 15.58], [-1.46, 2.5, 15.56], [0.96, 1.71, 15.6], [-0.01, 0.01, 18.72], [-0.01, 0.0, 12.46], [-0.48, -1.38, 17.63], [1.44, 0.28, 17.65], [-0.98, 1.11, 17.66], [0.51, 1.42, 19.68], [-1.43, -0.32, 19.74], [0.98, -1.1, 19.74], [-2.42, 6.99, 14.57], [-2.57, 6.96, 8.27], [-2.85, 5.6, 13.5], [-0.98, 7.29, 13.52], [-3.39, 8.08, 13.5], [-1.97, 8.39, 15.59], [-3.87, 6.68, 15.57], [-1.44, 5.9, 15.6], [-2.43, 4.19, 18.74], [-2.41, 4.21, 12.46], [-2.88, 2.81, 17.66], [-0.99, 4.5, 17.68], [-3.39, 5.3, 17.65], [-1.98, 5.61, 19.75], [-3.91, 3.93, 19.68], [-1.44, 3.11, 19.75], [-4.85, 8.39, 18.71], [-4.86, 8.38, 12.5], [-5.29, 6.99, 17.68], [-3.42, 8.71, 17.66], [-5.87, 9.47, 17.68], [-4.41, 9.79, 19.73], [-6.31, 8.07, 19.72], [-3.86, 7.32, 19.76], [-4.86, 5.59, 22.85], [-4.84, 5.6, 16.64], [-5.38, 4.25, 21.82], [-3.41, 5.92, 21.84], [-5.85, 6.72, 21.85], [-4.4, 6.98, 23.9], [-6.26, 5.26, 23.94], [-3.84, 4.51, 23.94]]}}, "run_times": ["r²SCAN relaxation of the crystal's own cell in VASP (8 atoms): 369 s on 16 vCPUs (Intel Xeon).", "r²SCAN relaxation in VASP (176 atoms): 437 s on 32 vCPUs (Intel Xeon).", "a leg of a r²SCAN trajectory in VASP, 6 runs (176 atoms): 632 to 3,701 s each on 32 vCPUs (AMD EPYC, Intel Xeon).", "r²SCAN relaxation after a trajectory, in VASP, 3 runs (176 atoms): 572 to 889 s each on 32 vCPUs (AMD EPYC, Intel Xeon).", "single points in VASP (r²SCAN, PBEsol, RPBE), 3 runs (176 atoms): 251 to 272 s each on 32 vCPUs (AMD EPYC, Intel Xeon).", "single point in VASP (r²SCAN), 4 runs (176 atoms): 223 to 662 s each on 32 vCPUs (AMD EPYC, Intel Xeon).", "single points in VASP (r²SCAN, HSE06), 3 runs (176 atoms): 1,088 to 1,607 s each on 32 vCPUs (AMD EPYC, Intel Xeon).", "r²SCAN single point in VASP, with Bader's charges by critic2 (176 atoms): 209 s on 32 vCPUs (AMD EPYC)."]}